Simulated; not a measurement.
{"formula": "Sr2CaAl", "space_group": "P4/mmm", "property": "electric field gradients and quadrupole couplings", "method": {"name": "r²SCAN", "program": "dft", "known_error": "In our tests on 74 crystals, 83 quadrupole couplings of various elements lay typically 10% from the measured ones, and within 25% four times in five, though small ones can be far off."}, "notes": ["The gradients are for atoms at rest. Vzz is the tensor's principal value of largest size. A coupling is the size of eQVzz/h, for the isotope's tabulated quadrupole moment Q (Stone, IAEA, INDC(NDS)-0833, 2021)."], "caution": "Some of these results are doubtful; see the notes after them.", "structure": {"cell": {"a": 3.993, "c": 10.017}, "sites": [["Sr", "2g", 0, 0, 0.3085], ["Ca", "1c", 0.5, 0.5, 0], ["Al", "1d", 0.5, 0.5, 0.5]], "relaxed_in": "r²SCAN", "starting_structure": "a calculated one from the Alexandria database"}, "values": {"sites": {"Sr": {"Vzz_1e21_V_per_m2": -0.01}, "Ca": {"Vzz_1e21_V_per_m2": 0.41, "asymmetry": 0.0, "isotope": "43Ca", "quadrupole_coupling_size_MHz": 0.401, "highest_NQR_line_MHz": 0.086}, "Al": {"Vzz_1e21_V_per_m2": -0.78, "asymmetry": 0.0, "Vzz_axis": "along c", "isotope": "27Al", "quadrupole_coupling_size_MHz": 2.77, "highest_NQR_line_MHz": 0.83}}}, "ground_state": {"method": "r²SCAN", "program": "dft", "energy_above_hull_meV_per_atom": 80, "magnetic_order": "none"}, "notes_on_the_results": {"notes": ["By Löwdin's projections, Al's p orbital along the axis of Vzz holds 0.88 electrons, and the two across it 0.69 each on average. These counts move charge from anions to cations, so they compare only between sites with like neighbours, and to about 0.03 electron. In our tests an imbalance of under 0.2 electron followed the gradient poorly.", "At Sr and Ca, a coarser mesh of k-points may change the gradient by up to a quarter, or by 0.04 × 10²¹ V/m² where it is small.", "At Sr the asymmetry comes out as 0.00, and 87Sr's coupling and highest NQR line as 0.043 and 0.007 MHz. Only Vzz is given as a value, and it shows only that the gradient is near zero, since in a metal so small a one may be mostly the k-mesh's noise."]}, "run_times": {"this_property": ["r²SCAN single point with electric field gradients (4 atoms, 6,272 k-points): 25 s on 16 vCPUs (Intel Xeon).", "r²SCAN single point with electric field gradients (4 atoms, 2,560 k-points): 28 s on 4 vCPUs (Intel Xeon).", "r²SCAN single point (4 atoms, 1,352 k-points): 24 s on 4 vCPUs (Intel Xeon).", "Together these used 10 vCPU-minutes."]}}